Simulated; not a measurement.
{"formula": "YMg2Co9", "space_group": "R-3m", "property": "electric field gradients and quadrupole couplings", "method": {"name": "r²SCAN", "program": "dft", "known_error": "In our tests on 74 crystals, none a known magnet or with a U, 83 quadrupole couplings lay typically 10% from the measured ones, but small ones can be far off, and in four salts with nearly degenerate d orbitals Fe's Mössbauer splittings were mostly 1.6 to 3 times too large."}, "notes": ["The gradients are for atoms at rest. Vzz is the tensor's principal value of largest size. A coupling is the size of eQVzz/h, for the isotope's tabulated quadrupole moment Q (Stone, IAEA, INDC(NDS)-0833, 2021). A site's number counts its element's sites in the structure's order.", "The remaining notes are on the crystal's structure and ground state.", "r²SCAN puts the magnetic metals Cr, Fe and Co too low in energy beside many of their compounds, so one that has been made can seem unstable, most of all where that element is among its competing phases.", "r²SCAN can give a metal moments that are too large, or that the real one lacks, and can choose the wrong order."], "caution": "Some of these results are doubtful; see the notes after them.", "values": {"sites": {"Y": {"Vzz_1e21_V_per_m2": 7.07, "asymmetry": 0.06}, "Mg": {"Vzz_1e21_V_per_m2": -0.05, "asymmetry": 0.87, "isotope": "25Mg", "quadrupole_coupling_size_MHz": 0.233, "highest_NQR_line_MHz": 0.063}, "Co1": {"Vzz_1e21_V_per_m2": 0.44, "asymmetry": 0.61, "Vzz_axis": "at 14° to its shortest bond (to Co)", "isotope": "59Co", "quadrupole_coupling_size_MHz": 4.51, "highest_NQR_line_MHz": 0.928}, "Co2": {"Vzz_1e21_V_per_m2": -3.45, "asymmetry": 0.12, "Vzz_axis": "at 40° to its shortest bond (to Co)", "isotope": "59Co", "quadrupole_coupling_size_MHz": 35.0, "highest_NQR_line_MHz": 7.5}, "Co3": {"Vzz_1e21_V_per_m2": -5.01, "asymmetry": 0.69, "Vzz_axis": "at right angles to c", "isotope": "59Co", "quadrupole_coupling_size_MHz": 50.9, "highest_NQR_line_MHz": 10.4}}}, "structure": {"cell": {"a": 4.909, "c": 23.3}, "sites": [["Y", "3a", 0, 0, 0], ["Mg", "6c", 0, 0, 0.145], ["Co", "3b", 0, 0, 0.5], ["Co", "6c", 0, 0, 0.3338], ["Co", "18h", 0.1651, 0.8349, 0.2491]], "relaxed_in": "r²SCAN", "starting_structure": "a calculated one from the Alexandria database"}, "ground_state": {"method": "r²SCAN", "program": "dft", "energy_above_hull_meV_per_atom": 23, "magnetic_order": "ferromagnetic"}, "notes_on_the_results": {"notes": ["By Löwdin's projections, Co1's d orbitals hold 7.86 electrons, and dxy + dx²−y² − (dxz + dyz)/2 − dz² is +0.20, with z along the axis of Vzz; Co2's d orbitals hold 7.77 electrons, and dxy + dx²−y² − (dxz + dyz)/2 − dz² is +0.08, with z along the axis of Vzz; Co3's d orbitals hold 7.81 electrons, and dxy + dx²−y² − (dxz + dyz)/2 − dz² is +0.05, with z along the axis of Vzz. These counts move charge from anions to cations, so they compare only between sites with like neighbours, and to about 0.03 electron. A positive imbalance makes Vzz more positive, but uneven p orbitals, which aren't counted, often outweigh it.", "At Y and Mg, a coarser mesh of k-points may change the gradient by up to a quarter, or by 0.04 × 10²¹ V/m² where it is small.", "The gradients are those of the magnetic state, whose order, uneven filling of the orbitals or slight distortion can give a site a gradient or an asymmetry that the structure's symmetry forbids. Where it makes a site's atoms differ, the largest is given. Vzz runs from −5.01 to −4.79 at Co3. An NQR line leaves out the hyperfine field of that order, which would split it.", "Where the asymmetry is near 1, Vzz's sign and axis say little.", "The remaining notes are on the crystal's structure and ground state.", "In its magnetic order, a distortion strains the crystal by up to 0.7%, which is averaged out in the structure that is given."]}, "run_times": {"this_property": ["r²SCAN single point with electric field gradients, 2 runs (12 atoms, spin-polarised): 88 s (576 k-points) and 2.5 min (1,183 k-points) on 16 vCPUs (AMD EPYC).", "r²SCAN single point (12 atoms, 576 k-points, spin-polarised): 96 s on 16 vCPUs (AMD EPYC).", "Together these used 88 vCPU-minutes."]}}